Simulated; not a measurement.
{"step": "CH3CH2CH2C* → CH3CH2CHC* + H*", "face": "NiSi(111)", "about": "Part of a network of reactions for the thermal atomic layer deposition of NiSi on itself. The slab was cut from the crystal at rev-vdW-DF2's lattice (a = 5.156, b = 3.364, c = 5.600 Å), and is 8.2 Å thick, with its lowest 57% of atoms held and Ni and Si outermost. In rev-vdW-DF2 it had the lowest surface energy, by only 1 to 3%, of 39 endings of 9 low-index faces that aren't polar, each in its smallest cell, at chemical potentials midway between those of the film's equilibria with its two neighbouring solids. In rev-vdW-DF2's tests of this slab with Cl, CO and an adatom, a finer k-mesh than the energies' moved an energy of adsorption by up to 0.01 eV (0.8%), a wider cell (where the site was the same) by 0.009 eV (0.7%), and more held layers by 0.03 eV (2.3%), where the percentages are of those energies' mean size.", "method": "Plane-wave PAW DFT in our DFT code. rev-vdW-DF2 made the structures and vibrations, from starts that learned potentials proposed, and r²SCAN+rVV10, optB88-vdW and RPBE are single points on those structures. optB88-vdW is close kin to rev-vdW-DF2, so their agreement shows little, and RPBE has no dispersion, so it binds large fragments too weakly. A star marks what is adsorbed. Each fragment is alone in its cell on a clean face, where a film that grows is crowded and rough. Energies are electronic, with no zero-point energy unless they say so. The slab is Ni42Si48, with its lowest 51 atoms held, in a cell of 1.16 nm² by 27.5 Å, with a dipole correction. Its k-mesh is 2×2 shifted for structures and 3×3 shifted for energies, which are extrapolated from a Gaussian smearing of 0.2 eV. Each energy had a search for lower electronic states. rev-vdW-DF2's also tested for a magnet, and the other methods have spin only where it found one. Wavenumbers are with the slab held still, so by the reduced mass the stretch of a bond to one of its atoms is too low, by up to about half where that atom is much the lighter. Reactants and products are each at their lowest found, and apart, from runs that aren't among those timed here. Atoms count as bonded within 1.22 times the sum of their covalent radii plus 0.1 Å, and hollows of different stacking aren't told apart.", "search": "The learned potential PET-MAD began 18 scans and 40 guesses with the bonds half made, and refined the lowest, which it also tried at 24 other places. Another learned potential climbed from 32 copies of the lowest tops. DFT tried 3 of the lowest paths, and a lower one may exist. Moves between sites and conformers are taken to be faster than the step. One calculator jumped between all these structures, which is the likely cause of any warning on its trajectory's energy.", "known_errors": ["Against 15 barriers of small molecules on Ru, Rh, Ir and NiAl, derived from measurements (three are those of functionals that match molecular beams, one of them RPBE), the mean absolute error was 0.41 eV (46% of the mean size) in rev-vdW-DF2, 0.50 (55%) in r²SCAN+rVV10, 0.35 (39%) in optB88-vdW and 0.16 (18%) in RPBE. On average rev-vdW-DF2 put the 7 from the gas 0.56 eV (77%) too low, the 5 splittings on the surface 0.29 eV (31%) too low and the 3 recombinations 0.28 eV (22%) too high. In rev-vdW-DF2, 29 differences between them of over 0.2 eV (0.87 on average) were 58% off, and 86% had the right sign. So rev-vdW-DF2 missed our pass mark (0.2 eV and 25%, with differences under 50% off and 85% right in sign). RPBE met it. Trends between faces are barely tested. No measured case had a halogen, a precursor or a large ligand, or was on Mo or a silicide.", "A random 162 steps were searched again on PET-MAD alone, about three times as hard and from another seed. In rev-vdW-DF2 its top was over 0.1 eV lower (about 14% of a typical barrier) in 24, and that much higher in 11. Only 10 of the lower ones were converged saddles that lead to the products, and those were at most 0.5 eV lower.", "As a test of the program alone, VASP made r²SCAN+rVV10 single points on the same structures for 1099 steps of smaller fragments without spin. Its barriers differed from our DFT code's by a mean 0.004 eV (0.6% of their mean size), and by at most 0.03."], "outcome": "The top is a saddle that was converged on DFT's forces, with a negative curvature along its mode. DFT relaxations from its two sides gave the structures before and after it. Those could stop at 0.05 eV/Å, so either may be a shelf and no true minimum.", "top_above_the_reactants_eV": {"rev-vdW-DF2": 0.72, "r²SCAN+rVV10": 0.65, "optB88-vdW": 0.75, "RPBE": 0.86, "range": "0.21 eV, 28% of their mean size (0.10 eV without RPBE)"}, "reaction_energy_eV": {"rev-vdW-DF2": -0.32, "r²SCAN+rVV10": -0.5, "optB88-vdW": -0.32, "RPBE": -0.19, "range": "0.31 eV, 93% of their mean size (0.18 eV without RPBE)", "signs": "agree"}, "rates": {"about": "By transition-state theory, at kT/h over the highest in free energy of the top and the two sides, with no tunnelling, diffusion or count of equivalent paths. Where two fragments meet, a constant is per site, and is to be multiplied by both coverages. The adsorbate's atoms vibrate harmonically on a rigid slab, with imaginary modes and those under 50 cm⁻¹ raised to that, which understates the entropy of what is loosely bound.", "°C": [200, 300, 400], "forward": {"rev-vdW-DF2_zero_point_change_to_the_top_eV": -0.14, "rev-vdW-DF2_prefactor_over_the_top_at_300_°C_per_s": "3.3e+12", "log10_rate_constant_per_s": {"rev-vdW-DF2": [6.4, 7.5, 8.3], "r²SCAN+rVV10": [7.1, 8.1, 8.8], "optB88-vdW": [6.0, 7.2, 8.0], "RPBE": [4.8, 6.2, 7.2], "range": [2.3, 1.9, 1.6], "range_without_RPBE": [1.1, 0.9, 0.8]}}, "backward": {"rev-vdW-DF2_zero_point_change_to_the_top_eV": -0.05, "rev-vdW-DF2_prefactor_over_the_top_at_300_°C_per_s": "1.8e+13", "log10_rate_constant_per_s": {"rev-vdW-DF2": [2.6, 4.5, 5.8], "r²SCAN+rVV10": [1.4, 3.5, 5.0], "optB88-vdW": [2.3, 4.3, 5.7], "RPBE": [2.4, 4.4, 5.7], "range": [1.2, 1.0, 0.8], "range_without_RPBE": [1.2, 1.0, 0.8]}}}, "in_rev-vdW-DF2": {"apart": {"CH3CH2CH2C*": "C to 3 Si", "CH3CH2CHC*": "C to 1 Ni and 2 Si; C to 1 Si", "H*": "H to 1 Si"}, "along_the_path": {"before": {"eV_against_the_top_on_the_structures_mesh": -0.38, "parting_C2–H3_Å": 1.11, "bonded": "C to 1 Ni and 2 Si"}, "top": {"eV_against_the_top_on_the_structures_mesh": 0.0, "parting_C2–H3_Å": 1.57, "bonded": "C to 1 Ni and 2 Si; H to 1 Si"}, "after": {"eV_against_the_top_on_the_structures_mesh": -0.31, "parting_C2–H3_Å": 3.37, "bonded": "C to 2 Si; H to 1 Si"}}, "at_the_top": {"bonds_to_the_slab_Å": {"C1–Si(s)": [1.87, 1.88], "C1–Ni(s)": [2.2], "H3–Si(s)": [1.6]}, "own_bonds_Å": {"C1–C2": 1.42, "C2–C5": 1.51, "C5–C8": 1.53}, "bader_charge_e": -1.76, "bader_charges_e": {"C1": -1.47, "C2": -0.02, "C5": 0.05, "C8": 0.03}, "work_function_eV": {"clean": 4.92, "with_it": 4.41}, "d_band_centre_of_the_bonded_atoms_when_clean_eV": -2.19, "largest_move_of_a_slab_atom_Å": 0.3, "wavenumbers_cm-1": "790i 59 68 104 202 219 236 340 452 525 676 703 798 885 978 1032 1052 1102 1201 1231 1270 1349 1366 1403 1448 1450 1609 2895 2923 2944 2954 3005 3021", "structure_Å": "C1 0.00 0.00 0.44; C2 0.02 -0.72 1.66; H3 0.80 -2.06 1.41; H4 -0.89 -1.28 1.92; C5 0.84 -0.25 2.84; H6 1.85 0.03 2.48; H7 0.38 0.68 3.20; C8 0.93 -1.27 3.97; H9 -0.07 -1.55 4.33; H10 1.43 -2.19 3.64; H11 1.49 -0.86 4.82; Ni(s) 0.54 -0.92 -1.49; Si(s) -1.59 0.05 -0.57; Si(s) 1.54 0.80 -0.26; Si(s) 1.42 -2.51 0.00"}}, "run_times": ["a search for a fragment's poses with the learned potential PET-MAD (101 atoms): 568 s on 16 vCPUs (AMD EPYC).", "a search for a step's saddles with the learned potential PET-MAD (101 atoms): 1,704 s on 16 vCPUs (AMD EPYC).", "rev-vdW-DF2 search for a saddle and its ends in our DFT code, with the learned potential PET-MAD choosing the steps (101 atoms): 914 s on 16 vCPUs (AMD EPYC).", "rev-vdW-DF2 relaxation of a slab in our DFT code (90 atoms): 40 s on 16 vCPUs (AMD EPYC).", "rev-vdW-DF2 single point on a slab in our DFT code, with a search for lower electronic states, 3 runs (90 to 101 atoms): 25 to 309 s each on 16 vCPUs (AMD EPYC).", "r²SCAN+rVV10 single point on a slab in our DFT code, with a search for lower electronic states, 2 runs (90 to 101 atoms): 144 to 171 s each on 16 vCPUs (AMD EPYC).", "optB88-vdW single point on a slab in our DFT code, with a search for lower electronic states, 2 runs (90 to 101 atoms): 38 to 62 s each on 16 vCPUs (AMD EPYC).", "RPBE single point on a slab in our DFT code, with a search for lower electronic states, 2 runs (90 to 101 atoms): 40 to 41 s each on 16 vCPUs (AMD EPYC).", "searches for saddles and their ends with a learned potential, and not DFT (101 atoms): 24 s on one shared H100.", "rev-vdW-DF2 force constants of an adsorbate by finite differences in our DFT code, 2 runs (101 atoms): 444 to 652 s each on 16 vCPUs (AMD EPYC)."]}